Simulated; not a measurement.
{"formula": "La2CoNiSi4", "space_group": "Amm2", "property": "phonon-limited electrical resistivity", "method": {"name": "An attempt at harmonic phonons and their coupling to each spin's electrons by linear response in PBEsol, without spin–orbit coupling", "program": "dft", "known_error": "It leaves out magnons and disorder of the spins, and in our tests it gave 0.24 to 0.79 times the measured resistivities of seven magnets that are ordered at 300 K, and Fe's current a polarisation of 21%, against 77% measured in a film (arXiv:2412.20531)."}, "notes": ["It's in PBEsol since we don't run r²SCAN's linear response on magnets.", "The remaining notes are on the crystal's structure and ground state.", "r²SCAN puts the magnetic metals Cr, Fe and Co too low in energy beside many of their compounds, so one that has been made can seem unstable, most of all where that element is among its competing phases."], "caution": "The crystal's structure or ground state is in some doubt; see the notes after the results.", "structure": {"cell": {"a": 4.093, "b": 4.234, "c": 16.591}, "sites": [["La", "2a", 0, 0, 0], ["La", "2b", 0.5, 0, 0.2163], ["Co", "2a", 0, 0, 0.7903], ["Ni", "2b", 0.5, 0, 0.4267], ["Si", "2a", 0, 0, 0.3573], ["Si", "2a", 0, 0, 0.6512], ["Si", "2b", 0.5, 0, 0.567], ["Si", "2b", 0.5, 0, 0.857]], "relaxed_in": "r²SCAN", "starting_structure": "a calculated one from the Open Quantum Materials Database"}, "values": {"resistivity_300K_microohm_cm": null}, "ground_state": {"method": "r²SCAN", "program": "dft", "energy_above_hull_meV_per_atom": 18, "magnetic_order": "antiferromagnetic", "kind_of_order_is_decided_in_this_method": false}, "notes_on_the_results": {"notes": ["No value is given. PBEsol loses its moments, so the response would be of another state than the ground state's. Either state may be the real one.", "The remaining notes are on the crystal's structure and ground state.", "The magnetic order is undecided, since the lowest states are too close to rank with confidence. Only some starts reach its moments, and DFT often gives such a metal moments that the real one lacks, so this one's may not be real."]}, "run_times": {"this_property": ["PBEsol single point (16 atoms, 36 k-points, spin-polarised): 37 s on 4 vCPUs (Intel Xeon).", "PBEsol single point, 2 runs (16 atoms, 300 k-points): 18 s and 49 s (spin-polarised) on 16 vCPUs (Intel Xeon).", "PBEsol relaxation (16 atoms, 147 k-points, 6 steps): 33 s on 16 vCPUs (Intel Xeon).", "Together these used 29 vCPU-minutes."]}}